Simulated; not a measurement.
{"formula": "CaLa2Zn", "space_group": "P4/mmm", "property": "relaxed structure and formation energy", "method": {"name": "r²SCAN", "program": "dft", "known_error": "On alloys and other crystals with few anions or none in our tests, it missed measured formation enthalpies by 0.05 eV per atom and volumes by 1.5% on average. Its competing phases and elements may have used any of our builds. Put on one zero, their energies agreed within 0.13 meV per atom in nine of ten, but about one magnetic run in fifty ended in another state."}, "notes": ["The hull is built from a list of measured and predicted phases of these elements, in the same method. Most of those were relaxed by a learned potential and then loosely by DFT, which in a few left the potential's cell as it was.", "The states at the Fermi level are averaged over about 0.1 eV.", "The formation energy is relative to fcc Ca, double hcp La and hcp Zn.", "Our list of phases has no other structure of this formula, so none was compared."], "structure": {"cell": {"a": 3.87, "c": 9.073}, "sites": [["Ca", "1a", 0, 0, 0], ["La", "2h", 0.5, 0.5, 0.3171], ["Zn", "1b", 0, 0, 0.5]], "relaxed_in": "r²SCAN", "before_relaxation": {"source": "a calculated one from the Alexandria database", "space_group": "P4/mmm", "cell": {"a": 3.864, "c": 8.924}, "sites": [["Ca", "1a", 0, 0, 0], ["La", "2h", 0.5, 0.5, 0.3097], ["Zn", "1b", 0, 0, 0.5]]}}, "values": {"formation_energy_eV_per_atom": -0.138, "energy_above_hull_meV_per_atom": 43, "cohesive_energy_eV_per_atom": 2.99, "band_gap_eV": 0.0, "states_at_fermi_level_per_eV_per_atom": 1.03, "unenhanced_sommerfeld_coefficient_mJ_per_K2_per_mol_of_atoms": 2.43, "density_g_per_cm3": 4.68, "volume_Å3_per_atom": 33.97, "magnetic_order": "none", "dimensions_of_bonding": 3, "is_polar": false, "nearest_neighbours_Å": {"La–Zn": 3.2, "Ca–Ca": 3.87}, "neighbours": {"Ca": "4 Ca at 3.87 Å and 8 La at 3.97 Å", "La": "4 Zn at 3.20 Å, 5 La (1 at 3.32 and 4 at 3.87 Å) and 4 Ca at 3.97 Å", "Zn": "8 La at 3.20 Å [cube]"}, "shortest_distances_of_other_pairs_Å": {"Zn–Zn": 3.87}, "lowest_mixture_of_other_formulas": [{"formula": "La2Zn", "space_group": "I4/mmm", "share_of_atoms": 0.75, "formation_energy_eV_per_atom": -0.242, "structure_is_by_analogy": true}, {"formula": "Ca", "share_of_atoms": 0.25}], "energy_above_that_mixture_meV_per_atom": 43}, "notes_on_the_results": {"notes": ["DFT reaches this structure both by itself and after a learned potential has taken the relaxation's first steps. No distortion of lower symmetry was looked for, except any that an order of spins or orbitals brings, so the crystal may be unstable against one.", "Weak moments appear on a coarse mesh of k-points, but not on the finest."]}, "run_times": {"relaxation_and_ground_state": ["The learned potential PET-MAD, first guess at the structure, which DFT may not use (4 atoms): 13 s on 4 vCPUs (AMD EPYC).", "r²SCAN single point, 14 runs: from 6 s (4 atoms, 256 k-points, light settings) to 21 s (8 atoms, 128 k-points, spin-polarised, light settings) on 4 vCPUs (AMD EPYC), summing to 3.1 min.", "r²SCAN relaxation, 3 runs (4 atoms): from 8 s (100 k-points, 4 steps) to 74 s (294 k-points, spin-polarised, 10 steps) on 4 vCPUs (AMD EPYC), summing to 1.8 min.", "r²SCAN relaxation, 3 runs (4 atoms, 1,440 k-points, 5 steps): from 15 s to 41 s (spin-polarised) on 16 vCPUs (AMD EPYC), summing to 91 s.", "r²SCAN single point with band energies (4 atoms, 294 k-points, bands at 160 k-points): 13 s on 4 vCPUs (AMD EPYC).", "Together these used 45 vCPU-minutes."]}}